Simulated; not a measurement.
{"formula": "Zr4AgAu3", "space_group": "P4mm", "property": "plasma frequency and Fermi velocity", "method": {"name": "r²SCAN", "program": "The DFT code and BoltzTraP2 26.3.1", "known_error": "In our tests on 28 metals, its plasma frequencies missed the measured ones by 13% in the median and were mostly too high, most of all in the magnets Fe and FeSn, at 1.7 and 2.6 times the measured."}, "notes": ["BoltzTraP2 interpolated the bands from 791 irreducible k-points. The sums over the Fermi surface are at 300 K, without spin–orbit coupling. The plasma frequency is Drude's, unscreened. All electrons are taken to have one mean free path λ, which isn't calculated. Correlations that make electrons heavier are left out."], "values": {"plasma_frequency_eV": 3.96, "rms_fermi_velocity_1e5_m_per_s": 4.8, "resistivity_times_mean_free_path_1e-16_ohm_m2": 15.8, "lowest_plasma_frequency_eV": 3.63, "highest_plasma_frequency_eV": 4.11, "resistivity_times_mean_free_path_along_best_axis_1e-16_ohm_m2": 14.6, "resistivity_times_mean_free_path_along_worst_axis_1e-16_ohm_m2": 19.0}, "structure": {"cell": {"a": 4.985, "c": 6.411}, "sites": [["Zr", "1a", 0, 0, 0], ["Zr", "1b", 0.5, 0.5, 0.0078], ["Zr", "2c", 0.5, 0, 0.7055], ["Ag", "1a", 0, 0, 0.4687], ["Au", "1b", 0.5, 0.5, 0.4819], ["Au", "2c", 0.5, 0, 0.2289]], "relaxed_in": "r²SCAN", "starting_structure": "a calculated one from the Open Quantum Materials Database"}, "ground_state": {"method": "r²SCAN", "program": "dft", "energy_above_hull_meV_per_atom": 0, "magnetic_order": "none"}, "notes_on_the_results": {"notes": ["The plasma frequency is 4.11 eV in the ab plane and 3.63 along c, with a root mean square of 3.96. On their own k-mesh, these sums have 0.52 states per eV and atom at the Fermi level.", "The resistivity times λ is 14.6 × 10⁻¹⁶ Ω m² in the ab plane and 19.0 along c, with a harmonic mean of 15.8."]}, "run_times": {"this_property": ["r²SCAN single point with band energies, 2 runs (8 atoms, 256 k-points): 30 s (bands at 60 k-points) and 32 s (bands at 135 k-points) on 4 vCPUs (AMD EPYC).", "r²SCAN single point with band energies, 5 runs (8 atoms, 256 k-points): from 17 s (bands at 320 k-points) to 36 s (bands at 791 k-points) on 16 vCPUs, summing to 1.9 min.", "BoltzTraP2, band interpolation and Boltzmann transport, 4 runs (8 atoms, 4 bands): from 6 s (60 irreducible k-points) to 8 s (791 irreducible k-points) on 4 vCPUs (AMD EPYC), summing to 26 s.", "Together these used 36 vCPU-minutes."]}}